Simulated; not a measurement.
{"property": "core-level binding energies and their shifts (XPS)", "surface": "bare NiSi(010), in the setting Pnma, whose b is the shortest axis", "species": "SiH2(NHtBu)2 (bis(tert-butylamino)silane), adsorbed whole. Its Si is bonded to 2 Ni of the surface; 2 of its H are each bonded to 1 Ni of the surface; 1 of its N is bonded to 1 Si of the surface.", "structure_from": "r²SCAN+rVV10 in our DFT code relaxed it, after a search with a learned potential. It's the lowest structure found in which the adsorbate stays whole, and its reactions, which may lead lower, weren't searched for. In that functional it lies at -2.40 eV from the clean slab and the free adsorbate.", "series": ["Core levels after adsorption of the disubstituted silanes, SiH2X2, on bare NiSi(010), in the setting Pnma, whose b is the shortest axis, changing the group X", "Core levels after adsorption of SiH2(NHtBu)2 on bare silicides and aluminides, changing the compound"], "slab": "The slab was cut from the bulk crystal, with 5 atomic layers. The lowest 2 are held at the bulk's places. Its pattern was then repeated in a wider cell. Here its cell has 80 Ni, 81 Si, 22 H, 8 C and 2 N in all, on 2.26 nm², which makes 0.44 of the added species per nm². This five-layer slab takes a (1×2) distortion of up to 0.5 Å, which is calculated and not a measured one, and an adsorbate can change it. The clean face is metastable, as a rearranged form of a slab of 80 atoms lies about 0.1 eV lower in r²SCAN+rVV10.", "definition": "A binding energy is the energy that takes one electron out of that atom's core shell, with the other electrons relaxed and the nuclei held, as in the main line of an X-ray photoelectron spectrum (XPS). It counts from the Fermi level. For a shift from a gas, the clean face's work function is added. A shift is this line less the other, so that a positive one is a higher binding energy. Its initial-state part is the change in the depth of the shell's Kohn–Sham level without a hole, and its final-state part is the rest, which is negative where the hole is better screened. Satellites, multiplets and vibrations are left out.", "method": "Plane-wave PAW DFT in VASP 6.6.1, in r²SCAN, RPBE and PBEsol, all on that one structure, with a cutoff of 450 eV, real-space projectors, Gaussian smearing of 0.15 eV, a shifted 2×2 mesh, and the Coulomb kernel cut off across the vacuum. The PAW files are Ni, Si_GW, H, C and N_GW. Each energy is the difference of two self-consistent total energies, with and without the hole (ΔSCF). The hole is spherical and has no spin, and the rest of the core is frozen. The runs have no spin. The electron goes to the Fermi level. Our own classical correction, for a charge and its mirror image with the calculated dipole, takes out the repulsion of the hole's periodic images. Charges are Bader's, from critic2, and count the hole's own. They're only a rough guide to a shift, since a hole makes its atom's basin swell, and the border between two atoms of one element moves easily. So a species' gain of Bader electrons overstates what the hole draws from the slab, most of all where its atom is bonded to the surface. A bond here is a distance within about 0.4 Å of the sum of two covalent radii.", "scale": "The calculation gives only differences, so each functional is made to match one measured line of each element, which no shift depends on: Si 2p3/2 at 107.1 eV in SiH4 gas (our estimate from the 107.3 eV that Ozaki et al., 2016 give for Si 2p, which we take for the doublet's centre); N 1s at 405.52 eV in NH3 gas (as given by Jana and Herbert, 2023); C 1s at 290.84 eV in CH4 gas (as given by Wang and Chong, 2025); Ni 2p3/2 at 852.8 eV from the Fermi level in NiAl (as given by Hsu et al., 1988).", "known_errors": "Our lab check was on faces of metals, clean and with atoms or small molecules. r²SCAN missed 19 measured shifts of the substrate's own top atoms by 0.07 eV on average, or 20% of their mean size (RPBE by 0.06 eV and PBEsol by 0.06 eV), and by 0.1 at most, and had the right sign in 15 of the 15 of 0.2 eV or more. It missed 34 binding energies by 0.20 eV on average, or 0.05% (RPBE by 0.26 eV and PBEsol by 0.27 eV), and by 0.7 at most. In a change of those from one species or surface to another it missed by 0.29 eV, or 23% of the changes' mean size. That met our own marks. It had no case like this one, with such a species on this sort of substrate, so these values' errors may be larger. The scale of Ni is set in a metallic crystal, and carries over to other materials less well. On such scales r²SCAN's binding energies of gases were off from measurements by -0.1 to +0.1 eV for Sn, -1.2 to -0.3 eV for Ti, -1.1 to -0.3 eV for Cr, +0.3 to +0.4 eV for Fe and +0.2 to +0.9 eV for Co (at most 0.3%), and no other element was tested. A distance between such a line and another element's has that error too, and shifts between like compounds should be surer. On the molecules by which we chose the PAW files, r²SCAN's shifts differed on average from those of all-electron PySCF, whose whole core relaxes, by 0.18 eV for Si (7%; 6 molecules; 0.11 eV in the final-state part alone), 0.04 eV for N (1%; 8 molecules; 0.02 eV in the final-state part alone), 0.05 eV for C (1%; 10 molecules; 0.03 eV in the final-state part alone) and 0.08 eV for Ni (8%; 3 molecules; 0.23 eV in the final-state part alone). In tests on Al, Cu or Ru, a line moved by 0.02 eV on average and 0.07 at most with the holes twice as far apart, at the same coverage (6 holes, in PBEsol); by 0.01 eV on average and 0.02 at most with a finer k-mesh (6 holes, in PBEsol); by 0.04 eV on average and 0.14 at most with a cutoff of 600 eV and exact projectors (6 holes, in r²SCAN). At the top of a tall species the holes' distance moved one by 0.11 eV. No thicker slab of a metal was tested. No shift of a surface species from a free molecule was checked against measurements, and such a one also has the error of the face's vacuum level. The lines are for this coverage, and include the field of the species in the other cells. In three PBEsol tests outside metals, a quarter of the coverage moved a line by 0.14 to 0.37 eV, or 14 to 27% of the species' change to the vacuum level. A line also depends on its structure: bonds 0.02 Å shorter moved one molecule's Hf 4f by 0.22 eV.", "substrate": {"about": "Its own lines are of a hole in a supercell of 96 atoms of the bulk crystal, at the slab's calculated lattice. The scales' crystals have lattices of their own, so even a pure metal's line can differ a little from the one that sets its scale.", "binding_energy_eV": {"Ni 2p3/2": {"r²SCAN": 853.74, "RPBE": 853.68, "PBEsol": 853.66}, "Si 2p3/2": {"r²SCAN": 99.57, "RPBE": 99.68, "PBEsol": 99.77}}, "clean_face's_work_function_eV": {"r²SCAN": 4.72, "RPBE": 4.54, "PBEsol": 4.73}, "work_function_with_the_species_in_r²SCAN_eV": 3.9}, "lines": [{"line": "Si 2p3/2", "atom": "Si1", "which_is": "Si in SiH2(NHtBu)2, bonded to 2 H and 2 N, and to 2 Ni of the surface", "atoms_like_it_with_itself": 1, "bond_lengths_ang": {"H": [1.61, 1.68], "N": [1.7, 1.89], "surface Ni": [2.24, 2.32]}, "height_over_the_clean_face's_outermost_heavy_atom_ang": 1.9, "binding_energy_eV": {"r²SCAN": 101.22, "RPBE": 101.18, "PBEsol": 101.16}, "shifts": [{"from": "the substrate's own line", "eV": {"r²SCAN": 1.65, "RPBE": 1.5, "PBEsol": 1.4}, "initial-state_part_in_r²SCAN_eV": 0.89, "final-state_part_in_r²SCAN_eV": 0.76}, {"from": "free SiH2(NHtBu)2's Si bonded to 2 H and 2 N", "eV": {"r²SCAN": -0.33, "RPBE": -0.45, "PBEsol": -0.32}, "initial-state_part_in_r²SCAN_eV": 2.45, "final-state_part_in_r²SCAN_eV": -2.78}], "in_r²SCAN": {"bader_charge_without_and_with_the_hole_e": [2.49, 1.59], "species'_gain_of_bader_electrons_with_the_hole": 0.92, "correction_for_the_hole's_images_already_included_eV": -0.01}}, {"line": "N 1s", "atom": "N2", "which_is": "N in SiH2(NHtBu)2, bonded to H, C and Si, and to Si of the surface", "atoms_like_it_with_itself": 1, "bond_lengths_ang": {"H": [1.03], "C": [1.53], "Si": [1.89], "surface Si": [1.96]}, "height_over_the_clean_face's_outermost_heavy_atom_ang": 1.8, "binding_energy_eV": {"r²SCAN": 399.43, "RPBE": 399.41, "PBEsol": 399.48}, "shifts": [{"from": "free SiH2(NHtBu)2's N bonded to H, C and Si", "eV": {"r²SCAN": 0.58, "RPBE": 0.44, "PBEsol": 0.53}, "initial-state_part_in_r²SCAN_eV": 3.23, "final-state_part_in_r²SCAN_eV": -2.65}], "in_r²SCAN": {"bader_charge_without_and_with_the_hole_e": [-1.65, -1.47], "species'_gain_of_bader_electrons_with_the_hole": 0.53, "correction_for_the_hole's_images_already_included_eV": -0.01}}, {"line": "C 1s", "atom": "C3", "which_is": "C in SiH2(NHtBu)2, bonded to N and 3 C", "atoms_like_it_with_itself": 1, "bond_lengths_ang": {"N": [1.49], "C": [1.53, 1.53, 1.53]}, "height_over_the_clean_face's_outermost_heavy_atom_ang": 4.2, "binding_energy_eV": {"r²SCAN": 286.49, "RPBE": 286.51, "PBEsol": 286.56}, "shifts": [{"from": "free SiH2(NHtBu)2's C bonded to N and 3 C", "eV": {"r²SCAN": -0.17, "RPBE": -0.26, "PBEsol": -0.2}, "initial-state_part_in_r²SCAN_eV": 1.24, "final-state_part_in_r²SCAN_eV": -1.41}], "in_r²SCAN": {"bader_charge_without_and_with_the_hole_e": [0.42, -0.68], "species'_gain_of_bader_electrons_with_the_hole": 0.39, "correction_for_the_hole's_images_already_included_eV": -0.12}}, {"line": "C 1s", "atom": "C4", "which_is": "C in SiH2(NHtBu)2, bonded to 3 C and N", "atoms_like_it_with_itself": 1, "bond_lengths_ang": {"C": [1.52, 1.52, 1.53], "N": [1.53]}, "height_over_the_clean_face's_outermost_heavy_atom_ang": 3.0, "binding_energy_eV": {"r²SCAN": 286.66, "RPBE": 286.63, "PBEsol": 286.69}, "shifts": [{"from": "free SiH2(NHtBu)2's C bonded to N and 3 C", "eV": {"r²SCAN": -0.05, "RPBE": -0.19, "PBEsol": -0.12}, "initial-state_part_in_r²SCAN_eV": 1.79, "final-state_part_in_r²SCAN_eV": -1.84}], "in_r²SCAN": {"bader_charge_without_and_with_the_hole_e": [0.31, -0.73], "species'_gain_of_bader_electrons_with_the_hole": 0.44, "correction_for_the_hole's_images_already_included_eV": -0.04}}, {"line": "N 1s", "atom": "N5", "which_is": "N in SiH2(NHtBu)2, bonded to H, C and Si", "atoms_like_it_with_itself": 1, "bond_lengths_ang": {"H": [1.01], "C": [1.49], "Si": [1.7]}, "height_over_the_clean_face's_outermost_heavy_atom_ang": 3.4, "binding_energy_eV": {"r²SCAN": 398.59, "RPBE": 398.59, "PBEsol": 398.67}, "shifts": [{"from": "free SiH2(NHtBu)2's N bonded to H, C and Si", "eV": {"r²SCAN": -0.24, "RPBE": -0.34, "PBEsol": -0.25}, "initial-state_part_in_r²SCAN_eV": 1.62, "final-state_part_in_r²SCAN_eV": -1.86}], "in_r²SCAN": {"bader_charge_without_and_with_the_hole_e": [-1.61, -1.39], "species'_gain_of_bader_electrons_with_the_hole": 0.51, "correction_for_the_hole's_images_already_included_eV": -0.06}}, {"line": "C 1s", "atom": "C6", "which_is": "C in SiH2(NHtBu)2, bonded to 3 H and C", "atoms_like_it_with_itself": 6, "bond_lengths_ang": {"H": [1.09, 1.09, 1.09], "C": [1.53]}, "height_over_the_clean_face's_outermost_heavy_atom_ang": 5.7, "doubt": "With a hole in every cell the work function is under 2 eV, so the species probably draws too many electrons. In one such test, putting the holes twice as far apart cut those by 30%, and the line by 0.11 eV.", "binding_energy_eV": {"r²SCAN": 285.53, "RPBE": 285.6, "PBEsol": 285.55}, "shifts": [{"from": "free SiH2(NHtBu)2's C bonded to 3 H and C", "eV": {"r²SCAN": 0.09, "RPBE": 0.02, "PBEsol": 0.1}, "initial-state_part_in_r²SCAN_eV": 1.14, "final-state_part_in_r²SCAN_eV": -1.05}], "in_r²SCAN": {"bader_charge_without_and_with_the_hole_e": [0.1, -1.11], "species'_gain_of_bader_electrons_with_the_hole": 0.39, "range_of_the_like_atoms'_initial-state_shifts_from_this_one_eV": [-0.3, 0.33], "correction_for_the_hole's_images_already_included_eV": -0.22}}, {"line": "Ni 2p3/2", "atom": "Ni7", "which_is": "surface Ni bonded to H and 4 Si, and to Si of the species", "atoms_like_it_with_itself": 1, "bond_lengths_ang": {"H": [1.62], "Si": [2.27, 2.27, 2.32, 2.42], "species Si": [2.32]}, "height_over_the_clean_face's_outermost_heavy_atom_ang": 0.1, "binding_energy_eV": {"r²SCAN": 853.5, "RPBE": 853.45, "PBEsol": 853.45}, "shifts": [{"from": "the substrate's own line", "eV": {"r²SCAN": -0.24, "RPBE": -0.22, "PBEsol": -0.21}, "initial-state_part_in_r²SCAN_eV": -0.27, "final-state_part_in_r²SCAN_eV": 0.03}], "in_r²SCAN": {"bader_charge_without_and_with_the_hole_e": [-0.45, -0.06], "correction_for_the_hole's_images_already_included_eV": 0.0}}, {"line": "Si 2p3/2", "atom": "Si8", "which_is": "surface Si bonded to 4 Ni and Si, and to N of the species", "atoms_like_it_with_itself": 1, "bond_lengths_ang": {"Ni": [2.25, 2.37, 2.38, 2.54], "Si": [2.46], "species N": [1.96]}, "height_over_the_clean_face's_outermost_heavy_atom_ang": 0.1, "binding_energy_eV": {"r²SCAN": 99.92, "RPBE": 99.98, "PBEsol": 100.08}, "shifts": [{"from": "the substrate's own line", "eV": {"r²SCAN": 0.36, "RPBE": 0.31, "PBEsol": 0.32}, "initial-state_part_in_r²SCAN_eV": 0.34, "final-state_part_in_r²SCAN_eV": 0.02}], "in_r²SCAN": {"bader_charge_without_and_with_the_hole_e": [0.73, -0.01], "correction_for_the_hole's_images_already_included_eV": 0.0}}, {"line": "Ni 2p3/2", "atom": "Ni9", "which_is": "surface Ni bonded to H and 5 Si, and to Si of the species", "atoms_like_it_with_itself": 1, "bond_lengths_ang": {"H": [1.56], "Si": [2.34, 2.38, 2.54, 2.55, 2.56], "species Si": [2.24]}, "height_over_the_clean_face's_outermost_heavy_atom_ang": 0.1, "binding_energy_eV": {"r²SCAN": 853.46, "RPBE": 853.43, "PBEsol": 853.43}, "shifts": [{"from": "the substrate's own line", "eV": {"r²SCAN": -0.28, "RPBE": -0.25, "PBEsol": -0.24}, "initial-state_part_in_r²SCAN_eV": -0.11, "final-state_part_in_r²SCAN_eV": -0.17}], "in_r²SCAN": {"bader_charge_without_and_with_the_hole_e": [-0.29, 0.06], "correction_for_the_hole's_images_already_included_eV": 0.0}}], "agreement_of_the_functionals": {"shifts_whose_sign_they_agree_on": 8, "shifts_whose_sign_they_disagree_on": 0, "other_shifts_within_0.1_eV_of_zero_in_one_or_more": 2, "their_mean_span": "0.11 eV, or 26% of the shifts' mean size"}, "clean_face's_top_atoms'_binding_energies_in_r²SCAN_eV": ["Si bonded to 4 Ni and Si, 0.0 Å deep: 98.99", "Ni bonded to 4 Si, 0.0 Å deep: 852.90", "Si bonded to 5 Ni, 0.0 Å deep: 99.49", "Ni bonded to 5 Si, 0.1 Å deep: 852.82", "Ni bonded to 6 Si, 1.4 Å deep: 853.49", "Si bonded to 6 Ni and Si, 1.7 Å deep: 99.35", "Ni bonded to 6 Si, 2.0 Å deep: 853.55"], "structure": {"about": "In Å, with z along the outward normal. The atoms with lines are numbered, and the rest of the species and the slab's nearest atoms follow.", "cell_ang": [[15.057, 0.0, 0.0], [-1.294, 15.001, 0.0], [0.0, 0.0, 23.0]], "atoms": ["Si1 0.00 0.00 0.00", "N2 1.85 -0.36 -0.05", "C3 -1.61 -0.62 2.35", "C4 2.74 0.01 1.14", "N5 -0.73 0.23 1.52", "C6 -1.38 -0.23 3.81", "Ni7 -1.08 -1.09 -1.75", "Si8 2.26 0.36 -1.82", "Ni9 -0.07 1.36 -1.78", "H -0.45 -1.51 -0.32", "H 0.23 1.65 -0.27", "C -3.07 -0.36 1.97", "C -1.30 -2.10 2.17", "H -3.75 -0.95 2.59", "H -3.32 0.70 2.09", "H -3.24 -0.64 0.93", "H -0.24 -2.31 2.30", "H -1.85 -2.68 2.91", "H -1.61 -2.46 1.19", "H -2.06 -0.77 4.47", "H -1.57 0.84 3.96", "H -0.36 -0.44 4.12", "H -0.84 1.20 1.78", "C 4.19 -0.27 0.77", "C 2.57 1.49 1.47", "C 2.35 -0.87 2.32", "H 4.33 -1.29 0.41", "H 4.53 0.42 0.00", "H 4.83 -0.12 1.65", "H 2.78 2.12 0.59", "H 1.56 1.72 1.82", "H 3.28 1.77 2.25", "H 2.47 -1.92 2.07", "H 1.33 -0.68 2.63", "H 3.01 -0.65 3.17", "H 1.97 -1.38 -0.17", "Ni 2.34 2.60 -1.93", "Si -2.45 -1.16 -3.56", "Si -1.21 -3.35 -1.95", "Si 0.55 -0.58 -3.32", "Si -2.36 0.95 -1.97", "Ni 2.80 -1.43 -3.28", "Ni 4.11 0.84 -3.24", "Si 0.93 2.54 -3.59", "Si 6.04 0.42 -2.00", "Ni -1.28 2.27 -3.79", "Si -1.36 3.56 -1.92", "Si 2.52 -3.34 -1.79", "Ni -3.38 -2.53 -2.02", "Ni 4.74 -3.05 -1.87", "Ni 0.68 -2.90 -3.27", "Si -4.77 -0.28 -1.93", "Si 2.62 0.01 -5.09", "Ni -0.80 -1.46 -5.15", "Ni 0.43 0.88 -5.14", "Si 1.21 4.68 -1.95"]}, "run_times": ["the ground state of a slab in VASP, in PBEsol and then RPBE and then r²SCAN (193 atoms): 2,503 s on 32 vCPUs (Intel Xeon).", "a core hole of a slab in VASP, in PBEsol and then RPBE and then r²SCAN, 9 runs (193 atoms): 2,134 to 3,608 s each on 32 vCPUs (AMD EPYC, Intel Xeon)."]}